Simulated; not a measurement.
{"formula": "ErCuS2", "space_group": "Pnma", "property": "point defect", "of": {"defect": "interstitial S"}, "method": {"name": "r²SCAN supercell at one k-point, searched from several starting structures in PBEsol, corrected for its size, and set against HSE06's band edges", "program": "VASP 6.6.1, with our DFT code for the band edges and the permittivity, and pydefect 0.10.1 for the correction"}, "notes": ["Charges from 0 to −2 were calculated, in a supercell of 64 atoms whose images lie 10.0 Å apart. There, at one mean-value k-point, away from Γ, VASP relaxed nine defect structures with PBEsol, and then, with r²SCAN, the best at each charge that the defect held. A relaxation stops, often at its first step in the second functional, once it is predicted to gain under 4 meV more in the first or 8 meV in the second, and that gain is counted. One that runs out of steps may have up to 50 meV left. The size correction (after Kumagai and Oba) uses a static permittivity of 13.3 to 16.1 by axis.", "Only its likeliest places were calculated, so a lower one may have been missed. Only the nearest neighbours are listed, so longer bonds may be left out.", "The remaining notes are on the crystal's structure and ground state.", "Er is calculated as trivalent, with its 4f electrons held in the core, so their moment and levels are left out. Its PAW file is pslibrary's, regenerated with an added f projector that was set by agreement with VASP.", "r²SCAN puts Cu's and Ag's filled d levels too high, so such a compound's gap is typically 0.6 to 1.1 eV too narrow, and can close."], "caution": "Some of these results are doubtful; see the notes after them.", "values": {"stable_charges": null, "transition_levels": null, "formation_energy_with_fermi_level_at_valence_band_top_eV": null, "formation_energy_with_fermi_level_in_mid_gap_eV": null}, "structure": {"cell": {"a": 13.278, "b": 3.911, "c": 6.214}, "sites": [["Er", "4c", 0.1341, 0.25, 0.0003], ["Cu", "4c", 0.4556, 0.25, 0.1215], ["S", "4c", 0.2956, 0.25, 0.2595], ["S", "4c", 0.4603, 0.25, 0.744]], "relaxed_in": "r²SCAN", "starting_structure": "a measured one from the Crystallography Open Database"}, "ground_state": {"method": "r²SCAN", "program": "our DFT code", "energy_above_hull_meV_per_atom": 0, "magnetic_order_without_4f_moments": "none"}, "notes_on_the_results": {"notes": ["The band edges are HSE06's, by our DFT code, 2.7 eV apart. Aligned by the mean electrostatic potential, HSE06's valence-band top lies 0.63 eV below r²SCAN's, and its conduction-band bottom 0.10 eV above r²SCAN's, whose gap is 1.93 eV with the supercell's settings. The 4f electrons of Er are held in the core, so any band edge, level or trapping that they would bring is left out. Unless it is said below, a deep level stays put while those edges move, so its depth changes by that edge's shift.", "The defect's levels aren't settled, since the perfect crystal itself may gain by the distortion that the defect sets off.", "What follows is what came out all the same, and none of it is settled. As the Fermi level rises through the gap, the defect's charge goes from 0 to −2. (0/−2) isn't settled: at a charge of −1, the search for a trapped hole found only one that has at most a quarter of its orbital on any one atom, and whose depth this method can't give. Such a carrier can still be a small polaron that one atom shares with its neighbours. By r²SCAN or r²SCAN+rVV10, with the self-interaction taken out, most that we examined had over two thirds of their orbital on seven atoms. Whatever that state's energy, the charges 0 and −2 cross 1.75 eV above the valence-band top and 0.91 eV below the conduction-band bottom. The charge of 0 may not be stable at all, since the state at a charge of −1 may lie lower.", "At a charge of −2, it has 4 Er at 2.68 to 2.77 Å, 3 S at 2.84 to 2.94 Å and 2 Cu at 3.04 Å, and one S atom has moved 0.9 Å away from it. At a charge of 0, it has 1 S at 2.07 Å and 1 Cu at 2.25 Å, and one S atom has moved 1.1 Å away from it.", "Formation energy, not settled: 1.37 eV with the Fermi level in mid-gap (1.37 eV at the valence-band top and −0.45 eV at the conduction-band bottom), under the conditions of growth that favour the defect most, with a chemical potential, counted from the element at 0 K, of −0.30 eV for S, in equilibrium with solid Er₂S₃ (structure by analogy) and solid CuS from the Materials Project. Under the conditions that favour it least, it costs 0.54 eV more. Where the energy is below zero, the defect would form until it had moved the Fermi level.", "No run was made at a positive charge, since the search stops where PBEsol shows no level of the defect's own for more holes, so such a state isn't ruled out.", "These further numbers aren't settled. A state at a charge of −1 isn't counted, since a carrier might trap itself more deeply. If it is counted, then by r²SCAN's own states, at 0, −1 and −2, the metastable (−1/−2) lies 1.18 eV below the conduction-band bottom. At a charge of −1 the search for a trapped hole found one that is bound by 1.18 eV, but only 22% of it lies on its leading atom. The distortion that traps the hole costs 0.77 eV, so that its light would peak at 0.72 eV."], "on_the_method": {"known_error": "This sort of defect wasn't checked systematically, but donors' levels deeper than 0.1 eV were 0.4 eV from measured ones on average, and anion vacancies' 0.6 eV; formation energies were 0.5 eV off for Schottky and Frenkel pairs, nearly all in halides, and a like calculation of neutral oxygen vacancies was 0.8 eV off."}}, "run_times": {"this_property": ["Our DFT code, r²SCAN single point (16 atoms, 30 k-points): 10 s on 4 vCPUs (AMD EPYC).", "Our DFT code, HSE06 single point with band energies (16 atoms, 30 k-points, bands at 4 k-points): 2.3 min on 16 vCPUs (AMD EPYC).", "Our DFT code, r²SCAN single point with band energies (16 atoms, 64 k-points, bands at 4 k-points): 19 s on 4 vCPUs (AMD EPYC).", "Our DFT code, r²SCAN DFPT Γ-point phonons, permittivity and Born charges with their ground state (16 atoms, 48 k-points, 384-point k-mesh for the field's response in a reduced basis): 8.5 min on 16 vCPUs (AMD EPYC).", "pydefect, finite-size charge corrections, 13 runs: 1 to 6 s each on 4 vCPUs, summing to 36 s.", "Its runs, timed or not, include those on the perfect crystal, and any on an element, but not those behind its hull of competing phases."]}}